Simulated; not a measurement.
{"formula": "SrLaAu3", "space_group": "Cmcm", "property": "electric field gradients and quadrupole couplings", "method": {"name": "r²SCAN", "program": "dft", "known_error": "These runs use's own PAW data, which differ from the ground state's."}, "notes": ["The gradients are for atoms at rest. Vzz is the tensor's principal value of largest size. A coupling is the size of eQVzz/h, for the isotope's tabulated quadrupole moment Q (Stone, IAEA, INDC(NDS)-0833, 2021). A site's number counts its element's sites in the structure's order.", "Spin–orbit coupling is left out, which can move the gradients at and beside Au. In our tests it moved some heavy elements' by next to nothing, and Bi's in Bi₂Se₃ by over half."], "caution": "Some of these results are doubtful; see the notes after them.", "values": {"sites": {"Sr": {"Vzz_1e21_V_per_m2": 1.89, "asymmetry": 0.53, "isotope": "87Sr", "quadrupole_coupling_size_MHz": 13.9, "highest_NQR_line_MHz": 2.27}, "La": {"Vzz_1e21_V_per_m2": -2.76, "asymmetry": 0.77, "isotope": "139La", "quadrupole_coupling_size_MHz": 13.8, "highest_NQR_line_MHz": 2.76}, "Au1": {"Vzz_1e21_V_per_m2": 29.6, "asymmetry": 0.4, "Vzz_axis": "along a", "isotope": "197Au", "quadrupole_coupling_size_MHz": 391, "highest_NQR_line_MHz": 201}, "Au2": {"Vzz_1e21_V_per_m2": 25.1, "asymmetry": 0.24, "Vzz_axis": "along a", "isotope": "197Au", "quadrupole_coupling_size_MHz": 331, "highest_NQR_line_MHz": 167}, "Au3": {"Vzz_1e21_V_per_m2": 25.1, "asymmetry": 0.98, "isotope": "197Au", "quadrupole_coupling_size_MHz": 332, "highest_NQR_line_MHz": 191}}}, "structure": {"cell": {"a": 4.049, "b": 28.891, "c": 4.596}, "sites": [["Sr", "4c", 0, 0.0706, 0.25], ["La", "4c", 0, 0.7986, 0.25], ["Au", "4c", 0, 0.3793, 0.25], ["Au", "4c", 0, 0.474, 0.25], ["Au", "4c", 0, 0.6856, 0.25]], "relaxed_in": "r²SCAN", "starting_structure": "a calculated one from the Alexandria database"}, "ground_state": {"method": "r²SCAN", "program": "dft", "energy_above_hull_meV_per_atom": 13, "magnetic_order": "none"}, "notes_on_the_results": {"notes": ["By Löwdin's projections in the DFT code, Au1's d orbitals hold 9.67 electrons, and dxy + dx²−y² − (dxz + dyz)/2 − dz² is 0.00, with z along the axis of Vzz; Au2's d orbitals hold 9.73 electrons, and dxy + dx²−y² − (dxz + dyz)/2 − dz² is −0.02, with z along the axis of Vzz; Au3's d orbitals hold 9.60 electrons, and dxy + dx²−y² − (dxz + dyz)/2 − dz² is −0.01, with z along the axis of Vzz. These counts move charge from anions to cations, so they compare only between sites with like neighbours, and to about 0.03 electron. A positive imbalance makes Vzz more positive, but uneven p orbitals, which aren't counted, often outweigh it.", "The gradient at Au1, Au2 and Au3 is less sure than the known error says. Those of linear gold(I) were 11 to 38% too small, and those of square-planar gold(III) up to 1.9 mm/s off, most of all where the measured one is near zero.", "At Sr and La, a coarser mesh of k-points may change the gradient by up to a quarter, or by 0.04 × 10²¹ V/m² where it is small.", "Where the asymmetry is near 1, Vzz's sign and axis say little."]}, "run_times": {"this_property": ["r²SCAN single point with electric field gradients (10 atoms, 1,440 k-points): 2.4 min on 4 vCPUs (Intel Xeon).", "r²SCAN single point with electric field gradients on a coarser k-mesh as a check (10 atoms, 880 k-points): 4.4 min on 4 vCPUs (Intel Xeon).", "r²SCAN single point (10 atoms, 495 k-points): 19 s on 16 vCPUs (AMD EPYC).", "Together these used 32 vCPU-minutes."]}}